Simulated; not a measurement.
{"formula": "Y2O2(CO3)", "space_group": "Ama2", "property": "band gap under pressure", "method": {"name": "r²SCAN, from cells of slightly less and more volume with the shape and atoms relaxed, at 0 K", "program": "dft", "known_error": "In our tests of r²SCAN on nine mostly stiff crystals without moments, the gap's dE/d ln V was on average 1.0 eV from the measured one and its dE/dP 7 meV per GPa, though a soft crystal's error per GPa can be many times that."}, "notes": ["The remaining notes are on the crystal's structure and ground state.", "The gap in r²SCAN is typically 20 to 30% too narrow, by our tests."], "caution": "The crystal's structure or ground state is in some doubt; see the notes after the results.", "structure": {"cell": {"a": 15.093, "b": 6.591, "c": 3.899}, "sites": [["Y", "8c", 0.0933, 0.1672, 0], ["C", "4b", 0.25, 0.0359, 0.3851], ["O", "4b", 0.25, 0.1265, 0.0981], ["O", "8c", 0.0575, 0.3315, 0.5021], ["O", "8c", 0.1744, 0.4929, 0.0208]], "relaxed_in": "r²SCAN", "starting_structure": "a calculated one from the Open Quantum Materials Database"}, "values": {"gap_slope_with_pressure_meV_per_GPa": 22.7, "gap_slope_with_log_volume_eV": -3.1, "least_direct_gap_slope_with_log_volume_eV": -2.72, "hydrostatic_bulk_modulus_GPa": 137}, "ground_state": {"method": "r²SCAN", "program": "dft", "energy_above_hull_meV_per_atom": 34, "band_gap_eV": 4.95, "magnetic_order": "none"}, "notes_on_the_results": {"notes": ["With 2% less and more volume (steps of 0.02 in ln V), and the shape and atoms relaxed, the pressure changes by +2.86 and −2.60 GPa, which is a bulk modulus of 137 GPa. Each 1% of volume changes a by 0.20%, b by 0.41% and c by 0.38%.", "The r²SCAN gap changes by +62 meV when squeezed and by −62 meV when stretched, so dE/d ln V is −3.10 eV and dE/dP is 22.7 meV per GPa.", "The least direct gap changes by +53 meV when squeezed and by −56 meV when stretched, so its dE/d ln V is −2.72 eV and its dE/dP is 19.9 meV per GPa.", "The remaining notes are on the crystal's structure and ground state.", "The crystal lies 34 meV per atom above another structure of this formula, one built by analogy with a form of La₂CO₅, in space group C2/c."]}, "run_times": {"this_property": ["r²SCAN relaxation in a fixed cell, 6 runs (16 atoms, 192 k-points): from 9 s (3 steps) to 19 s (6 steps) on 16 vCPUs (AMD EPYC), summing to 85 s.", "r²SCAN single point with band energies, 3 runs (16 atoms, 48 k-points): from 15 s (bands at 39 k-points) to 21 s (bands at 52 k-points) on 4 vCPUs (Intel Xeon), summing to 53 s.", "Together these used 26 vCPU-minutes."]}}